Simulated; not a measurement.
{"material": "amorphous Si₀.₇Ba₀.₃O₁.₇ on GaN", "family": "amorphous insulators on GaN and silicon carbide", "design": {"channel": "GaN", "host": "Si", "guest": "Ba", "share": 0.3, "nitrogen": 0}, "what": "one periodic stack of amorphous Si₀.₇Ba₀.₃O₁.₇ and GaN(0001), with two interfaces", "formula": "Ba13Ga120H18N120O82Si30", "method": "Quenched from the melt with the learned potential PET-MAD, and partly relaxed in r²SCAN with the channel's inner planes held. The barriers use this stack's line-up, HSE06 edges for the channel, and dielectric-dependent PBE0 edges for the vibrating glass. The channel is two mirrored halves, whose backs are capped with hydrogen and face each other across a gap.", "check_against_measurements": {"summary": "Barriers for holes were compared with 18 photoemission values from three groups, mostly of simple oxides on GaN. A change of insulator within one group's values was 0.63 eV off, against 1.03 eV for predicting no change, but among the metal oxides alone it was hardly better than predicting no change. Barriers for electrons failed the same check (1.6 eV off, no better than no change), and oxynitrides, the interface's own dipole and the other properties are unchecked.", "properties": {"barrier for holes": {"bar": "missed, with an error in a change of 0.63 eV, where 0.5 was allowed and predicting no change gives 1.03", "least_change_taken_as_resolved": "0.65 eV"}}, "failed": {"barrier for electrons": "an error in a change of 1.63 eV, against a bar of 0.50 and 1.60 for predicting no change"}}, "known_limit": "Against 12 measured cases on GaN and SiC, ten of this method's conduction edges were within about 0.8 eV, as often high as low. MgO's was about 3 eV too low, and that of an oxide of Al and Ti 1.5 eV too high. So a change in the barrier for electrons between insulators was no better than predicting none.", "caveats": ["By our own rule, a cell is partly crystallised if its cations' strongest Bragg peak is over half a perfect crystal's. Glassy ones have 0.15 to 0.4 of it, and some lie between.", "The hybrid's gaps of these glasses can miss those of real films by about 2 eV either way. Silica's is 9.9 eV against a measured 8.9 (Afanas'ev and Stesmans, 2000), and MgO's barriers on GaN are 2.3 eV for holes and 0.1 for electrons, against a measured 1.2 and 2.8 (Supardan and colleagues, 2019)."], "against_photoemission": "This very pair wasn't compared. In the check's SiO₂ on GaN, the barrier for holes is within 0.1 eV of the median of 2 series of measurements (whose values span 1.2 eV). This design may miss by another amount.", "quench_ps": 13.8, "partly_crystallised": false, "strongest_bragg_peak_of_the_cations": 0.178, "barriers_ev": {"electrons": 3.114, "holes": 1.401}, "r2scan_gap_at_one_k_point_ev": 1.881, "largest_force_left_ev_angstrom": 0.472, "structure_from_learned_potential": {"lattice_angstrom": [[9.567, 5.524, 0.0], [-9.567, 5.524, 0.0], [0.0, 0.0, 49.349]], "sites_fractional": [["Ga", 0.9991, 0.5026, 0.5699], ["Ga", 0.1675, 0.8354, 0.5678], ["Ga", 0.9991, 0.0053, 0.5662], ["Ga", 0.1675, 0.3397, 0.5695], ["Ga", 0.3313, 0.67, 0.5711], ["Ga", 0.3338, 0.1702, 0.5619], ["Ga", 0.5046, 0.5113, 0.5718], ["Ga", 0.6688, 0.8382, 0.569], ["Ga", 0.5013, 0.0063, 0.5674], ["Ga", 0.671, 0.3396, 0.5699], ["Ga", 0.8357, 0.6699, 0.5669], ["Ga", 0.8357, 0.1721, 0.5671], ["N", 0.1663, 0.6681, 0.556], ["N", 0.3334, 0.0035, 0.554], ["N", 0.1689, 0.1732, 0.5546], ["N", 0.336, 0.5049, 0.5573], ["N", 0.4988, 0.8361, 0.5567], ["N", 0.5017, 0.3406, 0.5576], ["N", 0.6682, 0.671, 0.5556], ["N", 0.8309, 0.0024, 0.5544], ["N", 0.6681, 0.1727, 0.5557], ["N", 0.834, 0.5022, 0.5544], ["N", 0.0028, 0.8393, 0.5553], ["N", 0.0027, 0.3397, 0.5552], ["Ga", 0.1664, 0.6657, 0.5165], ["Ga", 0.3331, 0.9989, 0.5147], ["Ga", 0.1657, 0.1679, 0.5149], ["Ga", 0.3339, 0.5009, 0.5171], ["Ga", 0.4994, 0.8327, 0.5166], ["Ga", 0.5028, 0.3369, 0.5161], ["Ga", 0.6667, 0.6672, 0.5162], ["Ga", 0.8319, 0.9997, 0.5154], ["Ga", 0.6673, 0.168, 0.516], ["Ga", 0.8342, 0.5, 0.5158], ["Ga", 0.0004, 0.8337, 0.5157], ["Ga", 0.0006, 0.3349, 0.5161], ["N", 0.0, 0.5, 0.503], ["N", 0.1667, 0.8333, 0.503], ["N", 0.0, 0.0, 0.503], ["N", 0.1667, 0.3333, 0.503], ["N", 0.3333, 0.6667, 0.503], ["N", 0.3333, 0.1667, 0.503], ["N", 0.5, 0.5, 0.503], ["N", 0.6667, 0.8333, 0.503], ["N", 0.5, 0.0, 0.503], ["N", 0.6667, 0.3333, 0.503], ["N", 0.8333, 0.6667, 0.503], ["N", 0.8333, 0.1667, 0.503], ["Ga", 0.0, 0.5, 0.4633], ["Ga", 0.1667, 0.8333, 0.4633], ["Ga", 0.0, 0.0, 0.4633], ["Ga", 0.1667, 0.3333, 0.4633], ["Ga", 0.3333, 0.6667, 0.4633], ["Ga", 0.3333, 0.1667, 0.4633], ["Ga", 0.5, 0.5, 0.4633], ["Ga", 0.6667, 0.8333, 0.4633], ["Ga", 0.5, 0.0, 0.4633], ["Ga", 0.6667, 0.3333, 0.4633], ["Ga", 0.8333, 0.6667, 0.4633], ["Ga", 0.8333, 0.1667, 0.4633], ["N", 0.1667, 0.6667, 0.4503], ["N", 0.3333, 1.0, 0.4503], ["N", 0.1667, 0.1667, 0.4503], ["N", 0.3333, 0.5, 0.4503], ["N", 0.5, 0.8333, 0.4503], ["N", 0.5, 0.3333, 0.4503], ["N", 0.6667, 0.6667, 0.4503], ["N", 0.8333, 1.0, 0.4503], ["N", 0.6667, 0.1667, 0.4503], ["N", 0.8333, 0.5, 0.4503], ["N", 0.0, 0.8333, 0.4503], ["N", 1.0, 0.3333, 0.4503], ["Ga", 0.1667, 0.6667, 0.4107], ["Ga", 0.3333, 1.0, 0.4107], ["Ga", 0.1667, 0.1667, 0.4107], ["Ga", 0.3333, 0.5, 0.4107], ["Ga", 0.5, 0.8333, 0.4107], ["Ga", 0.5, 0.3333, 0.4107], ["Ga", 0.6667, 0.6667, 0.4107], ["Ga", 0.8333, 1.0, 0.4107], ["Ga", 0.6667, 0.1667, 0.4107], ["Ga", 0.8333, 0.5, 0.4107], ["Ga", 0.0, 0.8333, 0.4107], ["Ga", 1.0, 0.3333, 0.4107], ["N", 0.0, 0.5, 0.3977], ["N", 0.1667, 0.8333, 0.3977], ["N", 0.0, 0.0, 0.3977], ["N", 0.1667, 0.3333, 0.3977], ["N", 0.3333, 0.6667, 0.3977], ["N", 0.3333, 0.1667, 0.3977], ["N", 0.5, 0.5, 0.3977], ["N", 0.6667, 0.8333, 0.3977], ["N", 0.5, 0.0, 0.3977], ["N", 0.6667, 0.3333, 0.3977], ["N", 0.8333, 0.6667, 0.3977], ["N", 0.8333, 0.1667, 0.3977], ["Ga", 0.0, 0.5, 0.358], ["Ga", 0.1667, 0.8333, 0.358], ["Ga", 0.0, 0.0, 0.358], ["Ga", 0.1667, 0.3333, 0.358], ["Ga", 0.3333, 0.6667, 0.358], ["Ga", 0.3333, 0.1667, 0.358], ["Ga", 0.5, 0.5, 0.358], ["Ga", 0.6667, 0.8333, 0.358], ["Ga", 0.5, 0.0, 0.358], ["Ga", 0.6667, 0.3333, 0.358], ["Ga", 0.8333, 0.6667, 0.358], ["Ga", 0.8333, 0.1667, 0.358], ["N", 0.1667, 0.6667, 0.3451], ["N", 0.3333, 1.0, 0.3451], ["N", 0.1667, 0.1667, 0.3451], ["N", 0.3333, 0.5, 0.3451], ["N", 0.5, 0.8333, 0.3451], ["N", 0.5, 0.3333, 0.3451], ["N", 0.6667, 0.6667, 0.3451], ["N", 0.8333, 1.0, 0.3451], ["N", 0.6667, 0.1667, 0.3451], ["N", 0.8333, 0.5, 0.3451], ["N", 0.0, 0.8333, 0.3451], ["N", 1.0, 0.3333, 0.3451], ["H", 0.3333, 1.0, 0.3244], ["H", 0.1667, 0.1667, 0.3244], ["H", 0.3333, 0.5, 0.3244], ["H", 0.5, 0.8333, 0.3244], ["H", 0.6667, 0.6667, 0.3244], ["H", 0.6667, 0.1667, 0.3244], ["H", 0.8333, 0.5, 0.3244], ["H", 0.0, 0.8333, 0.3244], ["H", 1.0, 0.3333, 0.3244], ["Ga", 0.0091, 0.5003, 0.0006], ["Ga", 0.169, 0.83, 0.0011], ["Ga", 0.9975, 0.9979, 0.003], ["Ga", 0.1577, 0.3264, 0.9997], ["Ga", 0.3222, 0.6637, 0.9959], ["Ga", 0.3168, 0.1487, 0.9974], ["Ga", 0.5, 0.5023, 0.9981], ["Ga", 0.6617, 0.8276, 0.0018], ["Ga", 0.4974, 0.9968, 0.9991], ["Ga", 0.6634, 0.3298, 0.0059], ["Ga", 0.8377, 0.6625, 0.0001], ["Ga", 0.8314, 0.1609, 0.0002], ["N", 0.1668, 0.6661, 0.0151], ["N", 0.3336, 0.0001, 0.0139], ["N", 0.1643, 0.1647, 0.0135], ["N", 0.3303, 0.4983, 0.0104], ["N", 0.4987, 0.8307, 0.013], ["N", 0.4912, 0.3268, 0.0095], ["N", 0.6696, 0.6634, 0.0129], ["N", 0.8293, 0.994, 0.014], ["N", 0.6649, 0.1635, 0.0126], ["N", 0.8345, 0.4938, 0.0132], ["N", 0.0007, 0.8318, 0.013], ["N", 0.9922, 0.3261, 0.014], ["Ga", 0.168, 0.6671, 0.0532], ["Ga", 0.3335, 0.0003, 0.0525], ["Ga", 0.1672, 0.1673, 0.0527], ["Ga", 0.3325, 0.5011, 0.051], ["Ga", 0.4987, 0.8325, 0.0521], ["Ga", 0.4964, 0.3322, 0.0521], ["Ga", 0.6673, 0.6664, 0.0525], ["Ga", 0.8326, 0.9992, 0.0533], ["Ga", 0.6662, 0.1641, 0.0529], ["Ga", 0.8356, 0.5005, 0.0532], ["Ga", 0.001, 0.833, 0.0527], ["Ga", 0.9991, 0.3325, 0.0528], ["N", 0.0, 0.5, 0.0656], ["N", 0.1667, 0.8333, 0.0656], ["N", 0.0, 0.0, 0.0656], ["N", 0.1667, 0.3333, 0.0656], ["N", 0.3333, 0.6667, 0.0656], ["N", 0.3333, 0.1667, 0.0656], ["N", 0.5, 0.5, 0.0656], ["N", 0.6667, 0.8333, 0.0656], ["N", 0.5, 0.0, 0.0656], ["N", 0.6667, 0.3333, 0.0656], ["N", 0.8333, 0.6667, 0.0656], ["N", 0.8333, 0.1667, 0.0656], ["Ga", 0.0, 0.5, 0.1053], ["Ga", 0.1667, 0.8333, 0.1053], ["Ga", 0.0, 0.0, 0.1053], ["Ga", 0.1667, 0.3333, 0.1053], ["Ga", 0.3333, 0.6667, 0.1053], ["Ga", 0.3333, 0.1667, 0.1053], ["Ga", 0.5, 0.5, 0.1053], ["Ga", 0.6667, 0.8333, 0.1053], ["Ga", 0.5, 0.0, 0.1053], ["Ga", 0.6667, 0.3333, 0.1053], ["Ga", 0.8333, 0.6667, 0.1053], ["Ga", 0.8333, 0.1667, 0.1053], ["N", 0.1667, 0.6667, 0.1182], ["N", 0.3333, 1.0, 0.1182], ["N", 0.1667, 0.1667, 0.1182], ["N", 0.3333, 0.5, 0.1182], ["N", 0.5, 0.8333, 0.1182], ["N", 0.5, 0.3333, 0.1182], ["N", 0.6667, 0.6667, 0.1182], ["N", 0.8333, 1.0, 0.1182], ["N", 0.6667, 0.1667, 0.1182], ["N", 0.8333, 0.5, 0.1182], ["N", 0.0, 0.8333, 0.1182], ["N", 1.0, 0.3333, 0.1182], ["Ga", 0.1667, 0.6667, 0.1579], ["Ga", 0.3333, 1.0, 0.1579], ["Ga", 0.1667, 0.1667, 0.1579], ["Ga", 0.3333, 0.5, 0.1579], ["Ga", 0.5, 0.8333, 0.1579], ["Ga", 0.5, 0.3333, 0.1579], ["Ga", 0.6667, 0.6667, 0.1579], ["Ga", 0.8333, 1.0, 0.1579], ["Ga", 0.6667, 0.1667, 0.1579], ["Ga", 0.8333, 0.5, 0.1579], ["Ga", 0.0, 0.8333, 0.1579], ["Ga", 1.0, 0.3333, 0.1579], ["N", 0.0, 0.5, 0.1709], ["N", 0.1667, 0.8333, 0.1709], ["N", 0.0, 0.0, 0.1709], ["N", 0.1667, 0.3333, 0.1709], ["N", 0.3333, 0.6667, 0.1709], ["N", 0.3333, 0.1667, 0.1709], ["N", 0.5, 0.5, 0.1709], ["N", 0.6667, 0.8333, 0.1709], ["N", 0.5, 0.0, 0.1709], ["N", 0.6667, 0.3333, 0.1709], ["N", 0.8333, 0.6667, 0.1709], ["N", 0.8333, 0.1667, 0.1709], ["Ga", 0.0, 0.5, 0.2105], ["Ga", 0.1667, 0.8333, 0.2105], ["Ga", 0.0, 0.0, 0.2105], ["Ga", 0.1667, 0.3333, 0.2105], ["Ga", 0.3333, 0.6667, 0.2105], ["Ga", 0.3333, 0.1667, 0.2105], ["Ga", 0.5, 0.5, 0.2105], ["Ga", 0.6667, 0.8333, 0.2105], ["Ga", 0.5, 0.0, 0.2105], ["Ga", 0.6667, 0.3333, 0.2105], ["Ga", 0.8333, 0.6667, 0.2105], ["Ga", 0.8333, 0.1667, 0.2105], ["N", 0.1667, 0.6667, 0.2235], ["N", 0.3333, 1.0, 0.2235], ["N", 0.1667, 0.1667, 0.2235], ["N", 0.3333, 0.5, 0.2235], ["N", 0.5, 0.8333, 0.2235], ["N", 0.5, 0.3333, 0.2235], ["N", 0.6667, 0.6667, 0.2235], ["N", 0.8333, 1.0, 0.2235], ["N", 0.6667, 0.1667, 0.2235], ["N", 0.8333, 0.5, 0.2235], ["N", 0.0, 0.8333, 0.2235], ["N", 1.0, 0.3333, 0.2235], ["H", 0.3333, 1.0, 0.2442], ["H", 0.1667, 0.1667, 0.2442], ["H", 0.3333, 0.5, 0.2442], ["H", 0.5, 0.8333, 0.2442], ["H", 0.6667, 0.6667, 0.2442], ["H", 0.6667, 0.1667, 0.2442], ["H", 0.8333, 0.5, 0.2442], ["H", 0.0, 0.8333, 0.2442], ["H", 1.0, 0.3333, 0.2442], ["Si", 0.7576, 0.6084, 0.6666], ["O", 0.8362, 0.9973, 0.9182], ["Si", 0.9761, 0.0557, 0.8969], ["O", 0.9834, 0.3239, 0.7694], ["Ba", 0.6752, 0.0608, 0.6443], ["O", 0.3938, 0.8439, 0.864], ["O", 0.9711, 0.5022, 0.6068], ["Ba", 0.6242, 0.7266, 0.7088], ["O", 0.4755, 0.0046, 0.9628], ["O", 0.8752, 0.6496, 0.7703], ["O", 0.9747, 0.1492, 0.6476], ["O", 0.6446, 0.2987, 0.7194], ["Si", 0.3714, 0.5498, 0.9091], ["Si", 0.3415, 0.8558, 0.9512], ["Si", 0.0404, 0.7656, 0.7624], ["Si", 0.6102, 0.2684, 0.7986], ["Si", 0.4044, 0.0206, 0.8269], ["O", 0.195, 0.8213, 0.9655], ["Ba", 0.1479, 0.8193, 0.8806], ["O", 0.9279, 0.5832, 0.9146], ["O", 0.895, 0.93, 0.7166], ["O", 0.1258, 0.9565, 0.688], ["Si", 0.7233, 0.5535, 0.8255], ["O", 0.0009, 0.0372, 0.6024], ["O", 0.6941, 0.8292, 0.9606], ["O", 0.5735, 0.3016, 0.7688], ["O", 0.3085, 0.0727, 0.6355], ["Si", 0.1016, 0.0063, 0.9439], ["O", 0.0302, 0.8465, 0.9309], ["O", 0.6937, 0.3761, 0.6065], ["O", 0.377, 0.7355, 0.962], ["O", 0.234, 0.0846, 0.9631], ["Ba", 0.2916, 0.8564, 0.6975], ["O", 0.9902, 0.1994, 0.8845], ["Si", 0.6963, 0.0903, 0.8238], ["O", 0.1354, 0.6956, 0.7671], ["O", 0.2943, 0.5983, 0.8871], ["O", 0.7936, 0.101, 0.9645], ["Si", 0.987, 0.8662, 0.7061], ["O", 0.7287, 0.3025, 0.9094], ["Ba", 0.989, 0.5137, 0.8024], ["O", 0.8801, 0.6337, 0.9659], ["O", 0.1073, 0.099, 0.918], ["Ba", 0.4182, 0.7436, 0.7815], ["O", 0.7238, 0.7097, 0.6465], ["O", 0.655, 0.5352, 0.7435], ["O", 0.231, 0.6229, 0.6631], ["O", 0.966, 0.9499, 0.8746], ["O", 0.6163, 0.5068, 0.8512], ["O", 0.335, 0.8751, 0.9193], ["Si", 0.996, 0.172, 0.6157], ["Si", 0.5994, 0.6945, 0.6256], ["O", 0.5474, 0.5464, 0.9624], ["Si", 0.8998, 0.6838, 0.9351], ["O", 0.5035, 0.0972, 0.6838], ["O", 0.4596, 0.1842, 0.8129], ["O", 0.7121, 0.9673, 0.8112], ["Ba", 0.8106, 0.0576, 0.755], ["Si", 0.6238, 0.6756, 0.9422], ["O", 0.6555, 0.5943, 0.7995], ["O", 0.2603, 0.3688, 0.6975], ["O", 0.4017, 0.5674, 0.7359], ["O", 0.2725, 0.9934, 0.8442], ["Si", 0.6295, 0.1498, 0.7061], ["Ba", 0.5755, 0.0457, 0.9001], ["Si", 0.3392, 0.7023, 0.6393], ["O", 0.8544, 0.1691, 0.6039], ["O", 0.1373, 0.3118, 0.606], ["Si", 0.3768, 0.6972, 0.8608], ["O", 0.7081, 0.7778, 0.7614], ["Si", 0.5806, 0.3682, 0.7389], ["O", 0.5118, 0.6732, 0.8568], ["Ba", 0.2736, 0.1195, 0.7733], ["Ba", 0.9369, 0.9298, 0.8229], ["O", 0.9857, 0.3799, 0.9272], ["Si", 0.9583, 0.2888, 0.863], ["Si", 0.2355, 0.4489, 0.8283], ["O", 0.8803, 0.664, 0.832], ["O", 0.2271, 0.4417, 0.7955], ["Si", 0.7252, 0.6474, 0.769], ["O", 0.4946, 0.7159, 0.6469], ["O", 0.1995, 0.859, 0.6042], ["O", 0.8801, 0.7263, 0.6863], ["O", 0.4215, 0.3245, 0.7297], ["O", 0.4288, 0.4615, 0.8914], ["O", 0.9508, 0.4181, 0.8769], ["O", 0.1141, 0.5189, 0.97], ["Si", 0.8869, 0.4164, 0.9082], ["O", 0.2023, 0.3084, 0.7499], ["O", 0.0478, 0.8026, 0.7297], ["Si", 0.3225, 0.406, 0.7274], ["O", 0.0964, 0.2774, 0.9646], ["O", 0.4869, 0.035, 0.6036], ["O", 0.3134, 0.6605, 0.6078], ["O", 0.2787, 0.6125, 0.8337], ["O", 0.8317, 0.5374, 0.6489], ["O", 0.5611, 0.0679, 0.8414], ["Si", 0.1122, 0.3044, 0.7767], ["Si", 0.8374, 0.5156, 0.6159], ["O", 0.6182, 0.5088, 0.6822], ["O", 0.964, 0.9864, 0.9635], ["O", 0.3708, 0.8676, 0.643], ["O", 0.5165, 0.6812, 0.9207], ["O", 0.5244, 0.5498, 0.6087], ["O", 0.386, 0.9266, 0.8009], ["O", 0.0714, 0.8972, 0.7805], ["O", 0.5863, 0.0232, 0.728], ["O", 0.0743, 0.1612, 0.7917], ["O", 0.855, 0.6615, 0.6035], ["Ba", 0.0238, 0.8948, 0.639], ["O", 0.349, 0.4143, 0.8406], ["Si", 0.8237, 0.9893, 0.9507], ["Si", 0.1109, 0.4095, 0.9476], ["Si", 0.3415, 0.9647, 0.621], ["O", 0.2594, 0.4655, 0.9319], ["O", 0.8209, 0.1865, 0.8456], ["O", 0.7172, 0.4092, 0.8148], ["Si", 0.4815, 0.5125, 0.8606], ["Ba", 0.0457, 0.3667, 0.6776], ["O", 0.7567, 0.6846, 0.9264], ["Ba", 0.3991, 0.2638, 0.6713], ["O", 0.0803, 0.3549, 0.84], ["O", 0.776, 0.1928, 0.6911], ["O", 0.6674, 0.833, 0.6064], ["O", 0.6987, 0.1872, 0.7973]]}, "structure_after_r2scan": {"lattice_angstrom": [[9.567, 5.524, 0.0], [-9.567, 5.524, 0.0], [0.0, 0.0, 49.349]], "sites_fractional": [["Ga", 0.9989, 0.4997, 0.5693], ["Ga", 0.1686, 0.8333, 0.5679], ["Ga", 0.9987, 0.004, 0.5669], ["Ga", 0.1663, 0.337, 0.5699], ["Ga", 0.3307, 0.6667, 0.5715], ["Ga", 0.3337, 0.1686, 0.5625], ["Ga", 0.5038, 0.5087, 0.5712], ["Ga", 0.669, 0.835, 0.5695], ["Ga", 0.5022, 0.0028, 0.5681], ["Ga", 0.67, 0.3369, 0.569], ["Ga", 0.8356, 0.6669, 0.567], ["Ga", 0.8343, 0.1695, 0.5677], ["N", 0.1668, 0.666, 0.556], ["N", 0.335, 0.0024, 0.5545], ["N", 0.1684, 0.171, 0.5549], ["N", 0.3346, 0.5021, 0.5573], ["N", 0.499, 0.8327, 0.5569], ["N", 0.5012, 0.3388, 0.5571], ["N", 0.6688, 0.669, 0.5556], ["N", 0.8305, 0.0002, 0.5547], ["N", 0.6672, 0.1695, 0.5557], ["N", 0.8342, 0.5003, 0.554], ["N", 0.0033, 0.838, 0.5558], ["N", 0.0015, 0.3361, 0.5552], ["Ga", 0.1667, 0.6654, 0.5165], ["Ga", 0.3336, 0.999, 0.515], ["Ga", 0.1657, 0.1678, 0.5153], ["Ga", 0.3334, 0.5005, 0.5172], ["Ga", 0.4995, 0.8322, 0.5169], ["Ga", 0.5024, 0.3366, 0.5161], ["Ga", 0.6669, 0.6672, 0.5163], ["Ga", 0.8318, 0.9995, 0.5157], ["Ga", 0.6672, 0.1674, 0.5161], ["Ga", 0.8342, 0.5, 0.5156], ["Ga", 0.0004, 0.8337, 0.516], ["Ga", 0.0003, 0.3343, 0.5162], ["N", 0.0, 0.5, 0.503], ["N", 0.1667, 0.8333, 0.503], ["N", 0.0, 0.0, 0.503], ["N", 0.1667, 0.3333, 0.503], ["N", 0.3333, 0.6667, 0.503], ["N", 0.3333, 0.1667, 0.503], ["N", 0.5, 0.5, 0.503], ["N", 0.6667, 0.8333, 0.503], ["N", 0.5, 0.0, 0.503], ["N", 0.6667, 0.3333, 0.503], ["N", 0.8333, 0.6667, 0.503], ["N", 0.8333, 0.1667, 0.503], ["Ga", 0.0, 0.5, 0.4633], ["Ga", 0.1667, 0.8333, 0.4633], ["Ga", 0.0, 0.0, 0.4633], ["Ga", 0.1667, 0.3333, 0.4633], ["Ga", 0.3333, 0.6667, 0.4633], ["Ga", 0.3333, 0.1667, 0.4633], ["Ga", 0.5, 0.5, 0.4633], ["Ga", 0.6667, 0.8333, 0.4633], ["Ga", 0.5, 0.0, 0.4633], ["Ga", 0.6667, 0.3333, 0.4633], ["Ga", 0.8333, 0.6667, 0.4633], ["Ga", 0.8333, 0.1667, 0.4633], ["N", 0.1667, 0.6667, 0.4503], ["N", 0.3333, 1.0, 0.4503], ["N", 0.1667, 0.1667, 0.4503], ["N", 0.3333, 0.5, 0.4503], ["N", 0.5, 0.8333, 0.4503], ["N", 0.5, 0.3333, 0.4503], ["N", 0.6667, 0.6667, 0.4503], ["N", 0.8333, 1.0, 0.4503], ["N", 0.6667, 0.1667, 0.4503], ["N", 0.8333, 0.5, 0.4503], ["N", 0.0, 0.8333, 0.4503], ["N", 1.0, 0.3333, 0.4503], ["Ga", 0.1667, 0.6667, 0.4107], ["Ga", 0.3333, 1.0, 0.4107], ["Ga", 0.1667, 0.1667, 0.4107], ["Ga", 0.3333, 0.5, 0.4107], ["Ga", 0.5, 0.8333, 0.4107], ["Ga", 0.5, 0.3333, 0.4107], ["Ga", 0.6667, 0.6667, 0.4107], ["Ga", 0.8333, 1.0, 0.4107], ["Ga", 0.6667, 0.1667, 0.4107], ["Ga", 0.8333, 0.5, 0.4107], ["Ga", 0.0, 0.8333, 0.4107], ["Ga", 1.0, 0.3333, 0.4107], ["N", 0.0, 0.5, 0.3977], ["N", 0.1667, 0.8333, 0.3977], ["N", 0.0, 0.0, 0.3977], ["N", 0.1667, 0.3333, 0.3977], ["N", 0.3333, 0.6667, 0.3977], ["N", 0.3333, 0.1667, 0.3977], ["N", 0.5, 0.5, 0.3977], ["N", 0.6667, 0.8333, 0.3977], ["N", 0.5, 0.0, 0.3977], ["N", 0.6667, 0.3333, 0.3977], ["N", 0.8333, 0.6667, 0.3977], ["N", 0.8333, 0.1667, 0.3977], ["Ga", 0.0, 0.5, 0.358], ["Ga", 0.1667, 0.8333, 0.358], ["Ga", 0.0, 0.0, 0.358], ["Ga", 0.1667, 0.3333, 0.358], ["Ga", 0.3333, 0.6667, 0.358], ["Ga", 0.3333, 0.1667, 0.358], ["Ga", 0.5, 0.5, 0.358], ["Ga", 0.6667, 0.8333, 0.358], ["Ga", 0.5, 0.0, 0.358], ["Ga", 0.6667, 0.3333, 0.358], ["Ga", 0.8333, 0.6667, 0.358], ["Ga", 0.8333, 0.1667, 0.358], ["N", 0.1667, 0.6667, 0.3451], ["N", 0.3333, 1.0, 0.3451], ["N", 0.1667, 0.1667, 0.3451], ["N", 0.3333, 0.5, 0.3451], ["N", 0.5, 0.8333, 0.3451], ["N", 0.5, 0.3333, 0.3451], ["N", 0.6667, 0.6667, 0.3451], ["N", 0.8333, 1.0, 0.3451], ["N", 0.6667, 0.1667, 0.3451], ["N", 0.8333, 0.5, 0.3451], ["N", 0.0, 0.8333, 0.3451], ["N", 1.0, 0.3333, 0.3451], ["H", 0.3333, 1.0, 0.3244], ["H", 0.1667, 0.1667, 0.3244], ["H", 0.3333, 0.5, 0.3244], ["H", 0.5, 0.8333, 0.3244], ["H", 0.6667, 0.6667, 0.3244], ["H", 0.6667, 0.1667, 0.3244], ["H", 0.8333, 0.5, 0.3244], ["H", 0.0, 0.8333, 0.3244], ["H", 1.0, 0.3333, 0.3244], ["Ga", 0.0107, 0.501, 0.0], ["Ga", 0.1699, 0.8302, 0.0011], ["Ga", 0.9985, 0.9985, 0.0027], ["Ga", 0.1605, 0.3284, 0.9988], ["Ga", 0.3232, 0.6639, 0.996], ["Ga", 0.3178, 0.1494, 0.9973], ["Ga", 0.5012, 0.5044, 0.9978], ["Ga", 0.6634, 0.8287, 0.0012], ["Ga", 0.4969, 0.9965, 0.9983], ["Ga", 0.6651, 0.3309, 0.0049], ["Ga", 0.8387, 0.6628, 0.0], ["Ga", 0.8315, 0.1611, 0.0001], ["N", 0.1676, 0.666, 0.0151], ["N", 0.3349, 0.0006, 0.0138], ["N", 0.1649, 0.1656, 0.0132], ["N", 0.3317, 0.4992, 0.0106], ["N", 0.5004, 0.832, 0.0126], ["N", 0.4928, 0.3283, 0.0093], ["N", 0.6711, 0.6647, 0.0127], ["N", 0.8303, 0.9944, 0.0139], ["N", 0.6648, 0.1635, 0.0122], ["N", 0.836, 0.4943, 0.0131], ["N", 0.0015, 0.8326, 0.0129], ["N", 0.9942, 0.3264, 0.0134], ["Ga", 0.168, 0.667, 0.0531], ["Ga", 0.3338, 0.0003, 0.0524], ["Ga", 0.1672, 0.1676, 0.0525], ["Ga", 0.3325, 0.5011, 0.051], ["Ga", 0.499, 0.8328, 0.0518], ["Ga", 0.4966, 0.3324, 0.0519], ["Ga", 0.6674, 0.6668, 0.0524], ["Ga", 0.8326, 0.9991, 0.0531], ["Ga", 0.666, 0.1641, 0.0526], ["Ga", 0.8357, 0.5004, 0.053], ["Ga", 0.001, 0.8332, 0.0526], ["Ga", 0.9995, 0.3326, 0.0524], ["N", 0.0, 0.5, 0.0656], ["N", 0.1667, 0.8333, 0.0656], ["N", 0.0, 0.0, 0.0656], ["N", 0.1667, 0.3333, 0.0656], ["N", 0.3333, 0.6667, 0.0656], ["N", 0.3333, 0.1667, 0.0656], ["N", 0.5, 0.5, 0.0656], ["N", 0.6667, 0.8333, 0.0656], ["N", 0.5, 0.0, 0.0656], ["N", 0.6667, 0.3333, 0.0656], ["N", 0.8333, 0.6667, 0.0656], ["N", 0.8333, 0.1667, 0.0656], ["Ga", 0.0, 0.5, 0.1053], ["Ga", 0.1667, 0.8333, 0.1053], ["Ga", 0.0, 0.0, 0.1053], ["Ga", 0.1667, 0.3333, 0.1053], ["Ga", 0.3333, 0.6667, 0.1053], ["Ga", 0.3333, 0.1667, 0.1053], ["Ga", 0.5, 0.5, 0.1053], ["Ga", 0.6667, 0.8333, 0.1053], ["Ga", 0.5, 0.0, 0.1053], ["Ga", 0.6667, 0.3333, 0.1053], ["Ga", 0.8333, 0.6667, 0.1053], ["Ga", 0.8333, 0.1667, 0.1053], ["N", 0.1667, 0.6667, 0.1182], ["N", 0.3333, 1.0, 0.1182], ["N", 0.1667, 0.1667, 0.1182], ["N", 0.3333, 0.5, 0.1182], ["N", 0.5, 0.8333, 0.1182], ["N", 0.5, 0.3333, 0.1182], ["N", 0.6667, 0.6667, 0.1182], ["N", 0.8333, 1.0, 0.1182], ["N", 0.6667, 0.1667, 0.1182], ["N", 0.8333, 0.5, 0.1182], ["N", 0.0, 0.8333, 0.1182], ["N", 1.0, 0.3333, 0.1182], ["Ga", 0.1667, 0.6667, 0.1579], ["Ga", 0.3333, 1.0, 0.1579], ["Ga", 0.1667, 0.1667, 0.1579], ["Ga", 0.3333, 0.5, 0.1579], ["Ga", 0.5, 0.8333, 0.1579], ["Ga", 0.5, 0.3333, 0.1579], ["Ga", 0.6667, 0.6667, 0.1579], ["Ga", 0.8333, 1.0, 0.1579], ["Ga", 0.6667, 0.1667, 0.1579], ["Ga", 0.8333, 0.5, 0.1579], ["Ga", 0.0, 0.8333, 0.1579], ["Ga", 1.0, 0.3333, 0.1579], ["N", 0.0, 0.5, 0.1709], ["N", 0.1667, 0.8333, 0.1709], ["N", 0.0, 0.0, 0.1709], ["N", 0.1667, 0.3333, 0.1709], ["N", 0.3333, 0.6667, 0.1709], ["N", 0.3333, 0.1667, 0.1709], ["N", 0.5, 0.5, 0.1709], ["N", 0.6667, 0.8333, 0.1709], ["N", 0.5, 0.0, 0.1709], ["N", 0.6667, 0.3333, 0.1709], ["N", 0.8333, 0.6667, 0.1709], ["N", 0.8333, 0.1667, 0.1709], ["Ga", 0.0, 0.5, 0.2105], ["Ga", 0.1667, 0.8333, 0.2105], ["Ga", 0.0, 0.0, 0.2105], ["Ga", 0.1667, 0.3333, 0.2105], ["Ga", 0.3333, 0.6667, 0.2105], ["Ga", 0.3333, 0.1667, 0.2105], ["Ga", 0.5, 0.5, 0.2105], ["Ga", 0.6667, 0.8333, 0.2105], ["Ga", 0.5, 0.0, 0.2105], ["Ga", 0.6667, 0.3333, 0.2105], ["Ga", 0.8333, 0.6667, 0.2105], ["Ga", 0.8333, 0.1667, 0.2105], ["N", 0.1667, 0.6667, 0.2235], ["N", 0.3333, 1.0, 0.2235], ["N", 0.1667, 0.1667, 0.2235], ["N", 0.3333, 0.5, 0.2235], ["N", 0.5, 0.8333, 0.2235], ["N", 0.5, 0.3333, 0.2235], ["N", 0.6667, 0.6667, 0.2235], ["N", 0.8333, 1.0, 0.2235], ["N", 0.6667, 0.1667, 0.2235], ["N", 0.8333, 0.5, 0.2235], ["N", 0.0, 0.8333, 0.2235], ["N", 1.0, 0.3333, 0.2235], ["H", 0.3333, 1.0, 0.2442], ["H", 0.1667, 0.1667, 0.2442], ["H", 0.3333, 0.5, 0.2442], ["H", 0.5, 0.8333, 0.2442], ["H", 0.6667, 0.6667, 0.2442], ["H", 0.6667, 0.1667, 0.2442], ["H", 0.8333, 0.5, 0.2442], ["H", 0.0, 0.8333, 0.2442], ["H", 1.0, 0.3333, 0.2442], ["Si", 0.7546, 0.5895, 0.6662], ["O", 0.8499, 0.004, 0.9178], ["Si", 0.9884, 0.0617, 0.8965], ["O", 0.9949, 0.3189, 0.7627], ["Ba", 0.6779, 0.0462, 0.6475], ["O", 0.3957, 0.8656, 0.8568], ["O", 0.9689, 0.4927, 0.6059], ["Ba", 0.6154, 0.6954, 0.7096], ["O", 0.4718, 0.0013, 0.9619], ["O", 0.8974, 0.6545, 0.7703], ["O", 0.9691, 0.1487, 0.6484], ["O", 0.641, 0.2636, 0.7269], ["Si", 0.377, 0.5723, 0.906], ["Si", 0.3378, 0.8497, 0.9506], ["Si", 0.054, 0.785, 0.7607], ["Si", 0.626, 0.2791, 0.8053], ["Si", 0.4277, 0.0232, 0.8379], ["O", 0.1932, 0.8168, 0.9657], ["Ba", 0.1247, 0.8203, 0.8783], ["O", 0.9307, 0.5843, 0.9144], ["O", 0.8947, 0.922, 0.71], ["O", 0.1285, 0.9394, 0.685], ["Si", 0.7496, 0.5735, 0.8274], ["O", 0.9995, 0.0351, 0.6033], ["O", 0.6993, 0.8343, 0.9601], ["O", 0.5666, 0.2913, 0.7757], ["O", 0.3167, 0.0673, 0.6351], ["Si", 0.1046, 0.0039, 0.9438], ["O", 0.0275, 0.8434, 0.9312], ["O", 0.6903, 0.3685, 0.6055], ["O", 0.378, 0.734, 0.962], ["O", 0.2368, 0.0811, 0.9632], ["Ba", 0.2831, 0.8301, 0.6999], ["O", 0.0167, 0.2125, 0.8854], ["Si", 0.7152, 0.0958, 0.825], ["O", 0.1651, 0.7329, 0.7653], ["O", 0.3124, 0.6353, 0.8841], ["O", 0.8029, 0.107, 0.9642], ["Si", 0.9873, 0.8538, 0.7028], ["O", 0.7231, 0.3169, 0.9173], ["Ba", 0.9982, 0.5096, 0.7951], ["O", 0.876, 0.6304, 0.9658], ["O", 0.1184, 0.0959, 0.9174], ["Ba", 0.4406, 0.8063, 0.78], ["O", 0.7174, 0.6902, 0.6466], ["O", 0.6664, 0.514, 0.7469], ["O", 0.2316, 0.6027, 0.6638], ["O", 0.9708, 0.955, 0.8737], ["O", 0.6319, 0.5294, 0.8511], ["O", 0.3243, 0.865, 0.9188], ["Si", 0.9922, 0.1696, 0.6164], ["Si", 0.5988, 0.6849, 0.6256], ["O", 0.5434, 0.5534, 0.9621], ["Si", 0.8973, 0.6807, 0.935], ["O", 0.504, 0.0711, 0.6886], ["O", 0.4937, 0.2053, 0.8243], ["O", 0.6959, 0.9616, 0.8093], ["Ba", 0.8371, 0.0437, 0.7489], ["Si", 0.624, 0.6804, 0.9416], ["O", 0.6882, 0.6169, 0.8006], ["O", 0.2476, 0.3251, 0.7016], ["O", 0.3997, 0.5402, 0.7358], ["O", 0.3184, 0.0373, 0.8575], ["Si", 0.6219, 0.1157, 0.7124], ["Ba", 0.535, 0.0853, 0.9016], ["Si", 0.3365, 0.689, 0.6399], ["O", 0.8484, 0.162, 0.6045], ["O", 0.1332, 0.3081, 0.6061], ["Si", 0.3895, 0.7209, 0.8564], ["O", 0.7284, 0.7704, 0.7578], ["Si", 0.5813, 0.3448, 0.7444], ["O", 0.5252, 0.6972, 0.8538], ["Ba", 0.2849, 0.1279, 0.7901], ["Ba", 0.9079, 0.9282, 0.8225], ["O", 0.9856, 0.3789, 0.9275], ["Si", 0.9699, 0.2898, 0.8637], ["Si", 0.2432, 0.4665, 0.827], ["O", 0.9039, 0.6859, 0.8354], ["O", 0.2133, 0.4425, 0.7949], ["Si", 0.7436, 0.6445, 0.769], ["O", 0.4951, 0.7086, 0.6467], ["O", 0.2016, 0.851, 0.6042], ["O", 0.8821, 0.7077, 0.6847], ["O", 0.428, 0.3045, 0.7327], ["O", 0.4311, 0.4826, 0.8881], ["O", 0.9184, 0.3885, 0.8782], ["O", 0.1168, 0.521, 0.9696], ["Si", 0.8808, 0.4132, 0.9101], ["O", 0.2149, 0.2841, 0.7552], ["O", 0.0426, 0.7945, 0.7275], ["Si", 0.3225, 0.3761, 0.7306], ["O", 0.1183, 0.2908, 0.9628], ["O", 0.4898, 0.0148, 0.6048], ["O", 0.3111, 0.6517, 0.6082], ["O", 0.294, 0.6332, 0.8298], ["O", 0.8281, 0.5192, 0.6482], ["O", 0.5987, 0.0817, 0.8468], ["Si", 0.1112, 0.2969, 0.7772], ["Si", 0.8349, 0.5046, 0.6152], ["O", 0.6191, 0.4864, 0.6825], ["O", 0.9692, 0.991, 0.9633], ["O", 0.362, 0.8517, 0.6445], ["O", 0.522, 0.6931, 0.9199], ["O", 0.5216, 0.5432, 0.608], ["O", 0.3858, 0.9552, 0.8077], ["O", 0.0696, 0.9182, 0.776], ["O", 0.569, 0.9843, 0.7338], ["O", 0.0603, 0.1652, 0.7967], ["O", 0.8541, 0.6527, 0.6035], ["Ba", 0.0223, 0.8808, 0.6373], ["O", 0.3659, 0.4376, 0.8366], ["Si", 0.8298, 0.9943, 0.9499], ["Si", 0.1188, 0.4179, 0.9462], ["Si", 0.3433, 0.9528, 0.6217], ["O", 0.2588, 0.483, 0.9276], ["O", 0.8584, 0.1711, 0.8433], ["O", 0.7453, 0.4312, 0.8166], ["Si", 0.4936, 0.5351, 0.8578], ["Ba", 0.0481, 0.3468, 0.683], ["O", 0.7548, 0.6827, 0.9261], ["Ba", 0.3938, 0.2324, 0.6757], ["O", 0.0995, 0.3895, 0.8438], ["O", 0.7715, 0.1545, 0.699], ["O", 0.6723, 0.8254, 0.6069], ["O", 0.721, 0.2057, 0.8015]]}, "definitions": "The barrier for holes is the channel's valence edge less the insulator's, and that for electrons is the insulator's conduction edge less the channel's. By our own rule, the glass's valence edge passes over one filled level for every 20 anions, which in oxides usually puts it 0.2 to 0.7 eV under the highest, and with nitrogen can put it further. Its conduction edge passes over up to as many empty levels that are spread over fewer than ten atoms.", "run_times": ["r²SCAN and HSE06 on the channel's crystal (4 atoms): 11 s on 16 vCPUs (Intel Xeon).", "melt, quench and vibrations of the glass with PET-MAD, 6 runs (108 atoms): 2,152 to 2,339 s each on 4 vCPUs (AMD EPYC).", "r²SCAN relaxation of the glass in the DFT code, 6 runs (108 atoms): 234 to 599 s each on 16 vCPUs (AMD EPYC).", "levels of the glass in the DFT code, once with HSE06 and twice with dielectric-dependent PBE0, 6 runs (108 atoms): 282 to 669 s each on 16 vCPUs (AMD EPYC, Intel Xeon).", "melt and quench of the insulator on the channel with PET-MAD, 10 runs (293 atoms): 601 to 5,399 s each on 16 vCPUs (AMD EPYC, Intel Xeon).", "r²SCAN relaxation of the stack in the DFT code, 10 runs (383 atoms): 411 to 1,844 s each on 16 vCPUs (AMD EPYC, Intel Xeon)."]}